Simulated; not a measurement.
{"formula": "Ba2PbB6O12", "space_group": "R-3", "property": "refractive index and optical absorption", "method": {"name": "r²SCAN by independent particles, moved to HSE06's gap, without excitons, local fields, phonons or spin–orbit coupling", "program": "dft", "known_error": "In our tests on 54 crystals with direct gaps over 1.2 eV, it missed the refractive index measured below the gap by 3% on average, while Abbe numbers were about a quarter too high, and absorption near the edge was often only half the measured."}, "notes": ["If p, d or f levels of Pb form a band edge, spin–orbit coupling mixes them, which can brighten a weak or forbidden transition, though not one that parity forbids, and can shrink the spread between polarisations.", "The onsets share the error of HSE06's gap. In our tests on 56 compounds of Tl, Pb or Bi, HSE06 without spin–orbit coupling missed the measured gap by 0.5 eV on average, and was usually too wide.", "Coordinates of k are in the reciprocal axes of the conventional cell.", "The remaining notes are on the crystal's structure and ground state.", "The gap in r²SCAN is typically 20 to 30% too narrow, by our tests.", "With spin–orbit coupling a gap in r²SCAN is usually too narrow, so it needn't be nearer the real one than the gap without."], "caution": "Some of these results are doubtful; see the notes after them.", "structure": {"cell": {"a": 7.23, "c": 18.66}, "sites": [["Ba", "6c", 0, 0, 0.2033], ["Pb", "3a", 0, 0, 0], ["B", "18f", 0.0394, 0.2134, 0.5801], ["O", "18f", 0.0059, 0.2631, 0.9077], ["O", "18f", 0.0377, 0.2069, 0.4174]], "relaxed_in": "r²SCAN", "starting_structure": "a calculated one from the Materials Cloud three-dimensional crystals database, as copied in the data set Massive Atomic Diversity"}, "values": {"refractive_index_at_long_wavelengths": 1.71, "electronic_permittivity": 2.94, "refractive_index_at_589_nm": 1.74, "refractive_index_at_589_nm_by_polarisation": {"across c": 1.76, "along c": 1.68}, "birefringence_at_long_wavelengths": 0.078, "birefringence_at_589_nm": 0.082, "abbe_number": 46, "onset_of_direct_absorption_at_1_per_μm_eV": 5.55, "onset_above_band_gap_eV": 0.19, "onset_of_direct_absorption_at_10_per_μm_eV": 5.59, "direct_absorption_at_589_nm_per_μm": 0, "efficiency_of_an_ideal_solar_cell_0.5_μm_thick_by_direct_absorption_percent": 0.0}, "ground_state": {"method": "r²SCAN", "program": "dft", "energy_above_hull_meV_per_atom": 10, "magnetic_order": "none"}, "notes_on_the_results": {"notes": ["Every transition is moved up by 0.82 eV, which makes the least direct gap 5.55 eV, as in HSE06. The band gap in HSE06 is 5.36 eV, and without phonons nothing is absorbed between the two.", "The transition across r²SCAN's least direct gap, at the zone-boundary point k = (0.5, 0, 0.5), is weak: its Kane energy 2|p|²/m is 0.78 eV, as a mean over polarisations (1.2 across c and 0.00 along c). The first transition at that point whose mean Kane energy is 1 eV or more lies 0.77 eV higher. But absorption is strong just above that gap, so the transition across the least direct gap doesn't describe the edge.", "Some polarisation reaches 1 per μm at 5.55 eV, and at 5.90 eV all of them do, a spread of 0.35 eV. By axis, it is first reached at 5.55 eV across c and 5.90 eV along c.", "Up to 13 eV, the mean ε₂, smoothed by 0.1 eV, has 5 peaks, of which the lowest in energy and the most prominent are 1.6 at 6.2 eV, 2.2 at 7.3 eV, 2.8 at 7.9 eV and 3.3 at 9.7 eV.", "Spin–orbit coupling, which is left out, narrows the least direct gap by 0.40 eV, and may move the onsets by as much."]}, "run_times": {"this_property": ["HSE06 single point with band energies (21 atoms, 25 k-points, bands at 3 k-points): 16 s on 16 vCPUs (AMD EPYC).", "r²SCAN single point with independent-particle optics (21 atoms, 4×4×4 k-mesh, 134 bands, k·p interpolation between the k-points): 46 s on 4 vCPUs (AMD EPYC).", "r²SCAN single point with independent-particle optics (21 atoms, 4×4×4 k-mesh, 1 k-point for the optics, 50 empty bands): 18 s on 4 vCPUs (AMD EPYC).", "Together these used 8.5 vCPU-minutes."]}}